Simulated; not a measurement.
{"series": "Capture at the levels of Au_Si–Se_Si in silicon", "what_changes": "the charge", "about": "These values are gathered from the members' own records, and the series may have further members that aren't given here. A pair of members is compared in the methods that have both. The methods disagree on it if two put it in opposite orders, each by more than any stated margin, and it's otherwise too close to tell if one is within that margin. Signs are counted likewise. A percentage is null where the mean size is within the margin. Agreement between methods doesn't show that they're right.", "quantities": [{"quantity": "the level above the valence band, in eV", "methods_and_checks": ["DFT, in supercells of 120 to 224 sites, with the screened hybrid HSE06, r²SCAN with 1/ε∞ of exact exchange (DD-r²SCAN), the middle-range hybrid HISS and plain r²SCAN. Each has its own band edges and its own curves, along the line between the two charges' minima. A small v is a vacancy. HSE06's levels passed their lab check, missing 55 measured ones, mostly in Si, Ge and GaN, by 0.13 eV on average (10% of the gap), while HISS's and r²SCAN's failed it. HSE06's differences within a host missed by 0.14 eV, nearly their own mean size, its only three in oxides were about 0.4 eV too shallow, and no gate oxide or silicon nitride was checked."], "members": [{"member": "(+1/0)", "note": "Its own record has further notes.", "HSE06": 0.51, "DD-r²SCAN": 0.51, "HISS": 0.68, "r²SCAN": 0.33}, {"member": "(0/-1)", "HSE06": 0.97, "DD-r²SCAN": 0.98, "HISS": 1.18, "r²SCAN": 0.77}], "agreement": {"margin": 0.03, "all methods": {"on_each_member's_sign": {"agree": 2, "disagree": 0}, "on_each_pair's_order": {"disagree": 0}}, "DD-r²SCAN against HSE06": {"on_each_member's_sign": {"agree": 2, "disagree": 0}, "on_each_pair's_order": {"disagree": 0}, "mean_difference": 0.005, "mean_absolute_difference_as_percent_of_the_mean_size": 0.7, "mean_absolute_difference_in_changes_between_members_as_percent_of_their_mean_size": 2.2}, "HISS against HSE06": {"on_each_member's_sign": {"agree": 2, "disagree": 0}, "on_each_pair's_order": {"disagree": 0}, "mean_absolute_difference_as_percent_of_the_mean_size": 25.7, "mean_absolute_difference_in_changes_between_members_as_percent_of_their_mean_size": 8.7}, "r²SCAN against HSE06": {"on_each_member's_sign": {"agree": 2, "disagree": 0}, "on_each_pair's_order": {"disagree": 0}, "mean_absolute_difference_as_percent_of_the_mean_size": 25.7, "mean_absolute_difference_in_changes_between_members_as_percent_of_their_mean_size": 4.3}}}, {"quantity": "the mean of the two charges' relaxation energies, in eV", "methods_and_checks": ["DFT, in supercells of 120 to 224 sites, with the screened hybrid HSE06, r²SCAN with 1/ε∞ of exact exchange (DD-r²SCAN), the middle-range hybrid HISS and plain r²SCAN. Each has its own band edges and its own curves, along the line between the two charges' minima. A small v is a vacancy. These missed their lab check: 20 in HSE06, mostly in GaN, were too large by 0.17 eV on average (53% of their mean), as an offset and not a factor, though changes within a host were good to 28%."], "members": [{"member": "(+1/0)", "note": "Its own record has further notes.", "HSE06": 0.16, "DD-r²SCAN": 0.16, "HISS": 0.18, "r²SCAN": 0.13}, {"member": "(0/-1)", "HSE06": 0.14, "DD-r²SCAN": 0.14, "HISS": 0.15, "r²SCAN": 0.1}], "agreement": {"margin": 0.03, "all methods": {"on_each_member's_sign": {"agree": 2, "disagree": 0}, "on_each_pair's_order": {"agree": 0, "disagree": 0}}, "DD-r²SCAN against HSE06": {"on_each_member's_sign": {"agree": 2, "disagree": 0}, "on_each_pair's_order": {"agree": 0, "disagree": 0}, "mean_difference": 0.0, "mean_absolute_difference_as_percent_of_the_mean_size": 0.0, "mean_absolute_difference_in_changes_between_members_as_percent_of_their_mean_size": null}, "HISS against HSE06": {"on_each_member's_sign": {"agree": 2, "disagree": 0}, "on_each_pair's_order": {"agree": 0, "disagree": 0}, "mean_difference": 0.015, "mean_absolute_difference_as_percent_of_the_mean_size": 10.0, "mean_absolute_difference_in_changes_between_members_as_percent_of_their_mean_size": null}, "r²SCAN against HSE06": {"on_each_member's_sign": {"agree": 2, "disagree": 0}, "on_each_pair's_order": {"agree": 0, "disagree": 0}, "mean_difference": -0.035, "mean_absolute_difference_as_percent_of_the_mean_size": 23.3, "mean_absolute_difference_in_changes_between_members_as_percent_of_their_mean_size": null}}}, {"quantity": "the classical barrier to capturing an electron, in eV, where the level is in the gap and the curves give one under 2.5", "methods_and_checks": ["DFT, in supercells of 120 to 224 sites, with the screened hybrid HSE06, r²SCAN with 1/ε∞ of exact exchange (DD-r²SCAN), the middle-range hybrid HISS and plain r²SCAN. Each has its own band edges and its own curves, along the line between the two charges' minima. A small v is a vacancy. These missed their lab check: half of 16 in HSE06 were 0.12 to 2.3 eV where the measured activation energy is under 0.09, so a high one doesn't show that the real capture is slow."], "members": [{"member": "(+1/0)", "note": "Its own record has further notes. HSE06's, DD-r²SCAN's, HISS's and r²SCAN's rest on an extended curve."}, {"member": "(0/-1)", "note": "HSE06's and DD-r²SCAN's rest on an extended curve.", "HSE06": 0.0, "DD-r²SCAN": 0.0, "HISS": 0.02, "r²SCAN": 0.03}]}, {"quantity": "the classical barrier to capturing a hole, in eV, where the level is in the gap and the curves give one under 2.5", "methods_and_checks": ["DFT, in supercells of 120 to 224 sites, with the screened hybrid HSE06, r²SCAN with 1/ε∞ of exact exchange (DD-r²SCAN), the middle-range hybrid HISS and plain r²SCAN. Each has its own band edges and its own curves, along the line between the two charges' minima. A small v is a vacancy. These missed their lab check: half of 16 in HSE06 were 0.12 to 2.3 eV where the measured activation energy is under 0.09, so a high one doesn't show that the real capture is slow."], "members": [{"member": "(+1/0)", "note": "Its own record has further notes. HSE06's, DD-r²SCAN's, HISS's and r²SCAN's rest on an extended curve.", "r²SCAN": 0.06}, {"member": "(0/-1)", "note": "HSE06's, DD-r²SCAN's and HISS's rest on an extended curve."}]}]}